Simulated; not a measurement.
{"material": "amorphous Bi₃₅La₅Te₆₀ oxide", "family": "optical oxide films and glasses", "design": {"base": "Te", "second": "La", "second_percent": 5, "third": "Bi", "third_percent": 35, "fourth": null, "fourth_percent": 0}, "nominal_atomic_percent": {"Bi": 12.5, "La": 1.79, "O": 64.29, "Te": 21.43}, "method": "One cell of this glass, which learned potentials quenched from the melt and DFT then relaxed. One cell's values scatter about the glass's. Springs kept the hot anions from pairing. So fast a quench leaves more disorder than a real glass has, and the composition may really crystallise or unmix. VASP then calculated the cells in r²SCAN+rVV10 at one k-point, without spin. A cell counts as relaxed if no force is over 0.15 eV/Å. A learned potential proposes how the ions follow a strain or a field, and directions in which it slides are pinned. That can leave one cell's modulus a fifth too high. The moduli are Voigt's averages, an upper bound. Neighbours are counted within 1.32 times the cation's usual distance to its three nearest anions, and their means are over the cations. The mean bond length averages each kind of bond's median. The formation energy is from the elements' crystals and molecules, whose runs had their own cutoff and k-meshes, with no correction. The electrons' responses are plain r²SCAN's. The spectrum is of independent electrons on a finer mesh, with the empty bands raised by HSE06's shift. Tauc's line is fitted where α is 30,000 to 200,000 per cm, and no gap is given where it ends well below the cells' lowest transitions. The index is at 633 nm, from ε∞ in a finite field, with that spectrum's dispersion.", "check_against_measurements": {"summary": "Against measurements on dense films and bulk glasses of oxides and oxynitrides, this method's mean error, and its root-mean-square error in a change, were: density 1% low and 5% (45 cases); Young's modulus 18% low and 21% (29 cases); index 1% high and 3% (34 cases); dielectric constant κ 3% low and 37% (76 cases); Tauc gap 13% low and 23% (31 cases, and 1 with no value). Over amorphous materials of all sorts, they were 1% high and 2% for 50 bond lengths, and 1% high and 13% for 53 coordination numbers. No formation energy or thermal conductivity was compared.", "properties": {"density": {"bar": "met", "least_change_taken_as_resolved": "12%"}, "Young's modulus": {"bar": "missed, with an error in a change of 21% (23% among films), against a bar of 11% and 64% for predicting no change", "least_change_taken_as_resolved": "26%"}, "refractive index": {"bar": "missed, with an error in a change of 4.1% among films, against a bar of 3.5% and 19% for predicting no change", "least_change_taken_as_resolved": "7%"}, "dielectric constant κ": {"bar": "missed, with an error in a change of 37% (45% among films), against a bar of 15% and 90% for predicting no change", "least_change_taken_as_resolved": "57%"}, "Tauc gap": {"bar": "missed, with an error in a change of 23%, against a bar of 9% and 39% for predicting no change", "least_change_taken_as_resolved": "26%"}, "mean bond length": {"bar": "missed, with an error in a change of 2.7% among films, against a bar of 2% and 22% for predicting no change", "least_change_taken_as_resolved": "4%"}, "mean coordination number": {"bar": "missed, with an error in a change of 13% (15% among films), against a bar of 10% and 69% for predicting no change", "least_change_taken_as_resolved": "17%"}}}, "atoms_in_the_cell": {"Bi": 12, "La": 2, "O": 63, "Te": 21}, "density_g_per_cm3": 6.839, "youngs_modulus_gpa": 50.406, "mean_coordination": 4.914, "mean_bond_length_angstrom": 2.164, "formation_energy_ev_per_atom": -1.358, "bulk_modulus_gpa": 42.092, "shear_modulus_gpa": 19.381, "failures": [], "structure_from_the_learned_potential": {"cubic_cell_side_angstrom": 11.607, "positions_angstrom": {"Bi": [[6.71, 11.288, 0.466], [8.61, 10.175, 4.93], [5.234, 4.233, 4.641], [5.108, 11.491, 4.987], [2.943, 2.561, 10.5], [6.44, 3.666, 0.881], [9.964, 2.912, 10.031], [3.327, 9.861, 2.045], [3.18, 7.321, 6.726], [11.095, 7.156, 7.197], [3.35, 8.145, 10.07], [5.248, 4.648, 8.859]], "La": [[10.034, 9.38, 1.522], [9.18, 10.129, 9.247]], "O": [[4.75, 2.129, 5.259], [11.426, 5.388, 10.789], [6.772, 8.704, 5.325], [6.677, 9.871, 7.83], [1.956, 6.451, 0.612], [4.646, 0.211, 2.878], [0.383, 2.87, 9.421], [6.742, 5.585, 10.329], [1.645, 3.42, 0.558], [8.6, 11.407, 1.697], [0.55, 11.603, 5.731], [1.384, 6.048, 6.901], [3.972, 9.24, 7.997], [6.824, 2.918, 9.458], [3.84, 2.717, 8.349], [10.717, 2.117, 5.007], [4.558, 7.168, 0.214], [10.209, 1.127, 11.332], [11.322, 7.528, 2.364], [2.022, 2.763, 4.562], [4.39, 9.326, 4.306], [11.322, 10.895, 8.142], [7.843, 2.02, 0.525], [1.374, 5.438, 3.58], [9.079, 1.048, 8.939], [6.783, 0.114, 9.553], [1.237, 3.283, 6.971], [6.679, 3.98, 6.214], [10.912, 10.005, 10.938], [5.923, 9.515, 1.558], [10.299, 7.681, 9.501], [3.967, 6.583, 8.567], [0.02, 3.208, 2.78], [6.654, 6.022, 1.833], [10.673, 10.406, 3.758], [1.873, 10.294, 3.636], [7.62, 5.857, 4.459], [4.075, 4.314, 10.601], [7.088, 11.597, 4.614], [5.094, 9.871, 10.406], [1.919, 10.142, 9.592], [8.409, 6.03, 7.198], [8.833, 6.911, 0.046], [11.585, 11.303, 1.564], [10.84, 6.782, 4.971], [8.796, 8.821, 6.968], [9.288, 0.03, 6.365], [8.092, 8.154, 2.24], [1.305, 7.263, 9.453], [1.273, 8.815, 7.023], [5.333, 2.89, 2.578], [7.728, 7.862, 9.223], [3.702, 4.281, 6.219], [4.54, 1.92, 0.37], [2.725, 0.22, 1.178], [4.954, 6.638, 5.319], [8.022, 9.65, 11.428], [1.678, 9.468, 0.485], [10.266, 3.55, 0.592], [10.901, 5.03, 8.007], [8.785, 3.113, 7.493], [7.96, 3.887, 2.505], [3.618, 7.257, 2.812]], "Te": [[9.474, 1.555, 1.444], [0.054, 7.297, 10.842], [0.4, 3.731, 4.571], [3.708, 1.75, 2.11], [7.106, 7.967, 7.228], [1.062, 4.529, 8.427], [3.606, 6.021, 1.346], [0.877, 11.059, 11.398], [5.534, 7.853, 3.974], [0.52, 11.606, 3.592], [8.347, 5.758, 2.715], [10.83, 1.08, 6.664], [0.229, 4.511, 1.16], [1.551, 10.527, 7.754], [3.103, 2.473, 6.478], [8.505, 4.479, 6.106], [7.41, 1.658, 8.215], [6.943, 8.053, 0.671], [5.168, 10.7, 8.73], [8.502, 6.211, 9.904], [0.732, 7.218, 3.885]]}}, "structure_relaxed_by_dft": {"cubic_cell_side_angstrom": 11.627, "positions_angstrom": {"Bi": [[6.698, 11.408, 0.367], [8.666, 10.187, 4.954], [5.284, 4.243, 4.694], [5.193, 11.535, 5.015], [2.828, 2.544, 10.547], [6.404, 3.65, 0.847], [10.168, 2.921, 10.024], [3.373, 9.879, 2.089], [3.191, 7.364, 6.719], [11.034, 7.127, 7.224], [3.325, 8.206, 10.081], [5.173, 4.63, 8.886]], "La": [[10.003, 9.4, 1.511], [9.223, 10.129, 9.262]], "O": [[4.803, 2.135, 5.323], [11.439, 5.375, 10.83], [6.829, 8.688, 5.342], [6.728, 9.843, 7.846], [1.899, 6.454, 0.717], [4.648, 0.219, 2.939], [0.623, 2.905, 9.494], [6.68, 5.611, 10.348], [1.601, 3.448, 0.62], [8.639, 11.464, 1.55], [0.468, 11.588, 5.703], [1.374, 6.046, 6.878], [4.033, 9.256, 7.948], [6.811, 2.917, 9.514], [3.723, 2.73, 8.381], [10.723, 2.134, 5.03], [4.456, 7.274, 0.245], [10.356, 1.162, 11.378], [11.316, 7.626, 2.416], [2.029, 2.815, 4.553], [4.443, 9.351, 4.338], [11.329, 10.883, 8.139], [7.889, 2.039, 0.426], [1.297, 5.471, 3.566], [9.103, 1.046, 9.013], [6.823, 0.079, 9.588], [1.254, 3.301, 6.969], [6.699, 4.038, 6.333], [10.978, 9.99, 10.955], [5.872, 9.605, 1.505], [10.312, 7.657, 9.546], [3.955, 6.581, 8.55], [11.593, 3.237, 2.805], [6.593, 5.97, 1.865], [10.618, 10.501, 3.698], [1.82, 10.267, 3.671], [7.572, 5.74, 4.443], [3.985, 4.314, 10.637], [7.167, 11.615, 4.517], [5.083, 9.9, 10.387], [1.946, 10.184, 9.526], [8.557, 6.044, 7.18], [8.787, 6.903, 0.058], [0.077, 11.175, 1.553], [10.834, 6.827, 4.981], [8.859, 8.806, 7.012], [9.27, 0.079, 6.387], [8.029, 8.24, 2.222], [1.303, 7.243, 9.504], [1.231, 8.791, 7.044], [5.363, 2.896, 2.617], [7.748, 7.846, 9.236], [3.713, 4.278, 6.257], [4.607, 1.887, 0.412], [2.756, 0.224, 1.236], [4.973, 6.662, 5.355], [7.983, 9.647, 11.412], [1.841, 9.454, 0.364], [10.252, 3.575, 0.585], [10.981, 4.989, 8.062], [8.81, 3.124, 7.554], [8.016, 3.852, 2.423], [3.643, 7.26, 2.857]], "Te": [[9.482, 1.604, 1.394], [0.038, 7.269, 10.869], [0.398, 3.761, 4.574], [3.753, 1.75, 2.125], [7.168, 7.961, 7.248], [1.172, 4.61, 8.363], [3.587, 6.062, 1.364], [0.932, 11.018, 11.403], [5.556, 7.864, 4.013], [0.52, 11.605, 3.545], [8.287, 5.714, 2.689], [10.837, 1.089, 6.644], [0.188, 4.538, 1.193], [1.511, 10.52, 7.704], [3.091, 2.483, 6.477], [8.532, 4.455, 6.146], [7.455, 1.678, 8.294], [6.899, 8.163, 0.665], [5.204, 10.683, 8.7], [8.45, 6.191, 9.966], [0.71, 7.257, 3.913]]}}, "run_times": ["melt and quench on the learned potential PET-MAD-S 1.6 (with VASP's single points, to correct its pressure), 6 runs (98 to 101 atoms): 3,523 to 15,844 s each on 4 vCPUs (AMD EPYC, Intel Xeon).", "r²SCAN+rVV10 relaxation in VASP, 6 runs (98 to 101 atoms): 297 to 1,476 s each on 16 vCPUs (AMD EPYC, Intel Xeon).", "r²SCAN response to a field in VASP, 4 runs (98 to 101 atoms): 1,473 to 6,671 s each on 16 vCPUs (AMD EPYC, Intel Xeon).", "r²SCAN response to a field in VASP (again, by damped steps, as the Born charges had missed their sum rule), with no result: 4,003 s on 16 vCPUs (AMD EPYC).", "r²SCAN+rVV10 force constants in VASP, 4 runs (98 to 101 atoms): 507 to 755 s each on 16 vCPUs (AMD EPYC, Intel Xeon).", "r²SCAN+rVV10 elastic constants in VASP, 6 runs (98 to 101 atoms): 1,125 to 1,492 s each on 16 vCPUs (AMD EPYC, Intel Xeon).", "HSE06 levels in VASP, 4 runs (98 to 101 atoms): 229 to 381 s each on 16 vCPUs (AMD EPYC, Intel Xeon).", "r²SCAN optical spectrum in VASP, 4 runs (98 to 101 atoms): 464 to 1,111 s each on 16 vCPUs (AMD EPYC, Intel Xeon).", "r²SCAN response to a field in VASP (again, by damped steps, as the Born charges had missed their sum rule), 2 runs (98 atoms): 2,633 to 2,712 s each on 16 vCPUs (Intel Xeon)."]}